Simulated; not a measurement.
{"title": "SiH₂Cl₂(g) → SiHCl₂* + H*, at the two atoms of the upper terrace's last dimer (bare Si and bare Si) on otherwise H-covered Si(001)-2×1 with rebonded SB steps", "sort": "dissociative adsorption", "process": "epitaxy on Si from the vapour, or its doping, pretreatment or contamination", "equation": "SiH₂Cl₂(g) → SiHCl₂* + H*", "surface": "H-covered Si(001)-2×1 with rebonded SB steps: a strip of the top layer, three dimers long, that repeats every eight surface spacings. The steps cross its dimer rows, and the lower terrace's first atoms are bonded to their edges. Each dangling bond bears H, except at the reacting site. The site is the two atoms of the upper terrace's last dimer (Si and Si), which are bare. What it costs to uncover a site isn't counted. In the equation, * marks a group on the surface.", "molecules": ["dichlorosilane"], "series": [{"series": "dissociative adsorption, as the site changes (reaction: SiH₂Cl₂(g) → SiHCl₂* + H*; crystal: Si; face: (001)-2×1 with rebonded SB steps; cover of the other sites: H)", "what_changes": "the site", "here": "at the two atoms of the upper terrace's last dimer (bare Si and bare Si)"}, {"series": "dissociative adsorption, as the reaction changes (crystal: Si; face: (001)-2×1 with rebonded SB steps; cover of the other sites: H; at the two atoms of the upper terrace's last dimer (bare Si and bare Si))", "what_changes": "the reaction", "here": "SiH₂Cl₂(g) → SiHCl₂* + H*"}, {"series": "dissociative adsorption, as the cover of the other sites changes (reaction: SiH₂Cl₂(g) → SiHCl₂* + H*; crystal: Si; face: (001)-2×1 with rebonded SB steps; at the two atoms of the upper terrace's last dimer (bare Si and bare Si))", "what_changes": "the cover of the other sites", "here": "H"}], "method": {"slab": "The slab has 7 atomic layers, and was built at the bulk's r²SCAN+rVV10 lattice constants. Its lowest two layers are held, as is the underside's ending of H. The top's reconstruction and cover were chosen, and weren't tested against others. For this record DFT relaxed all but the 128 held atoms of the slab's 294 (Si₂₀₄H₉₀), in a periodic cell of 15.37 by 30.75 Å at 90° (4.73 nm²) that is 27.5 Å high.", "dft": "Plane-wave PAW DFT in our DFT code, with a cutoff of 510 eV (around which the plane waves fade out), the single k-point (0.25, 0.25), Gaussian smearing of 0.02 eV and a dipole correction. Each gas is one molecule in a box, at the same cutoff. Structures were converged on r²SCAN+rVV10's own forces, to 0.03 eV/Å unless a doubt says otherwise, by our optimiser, in which a learned potential only chooses the next point. Each energy is then a single point with a search for lower electronic states, magnetic ones included. The values in HSE06-D3(BJ), rev-vdW-DF2 and RPBE are such single points on r²SCAN+rVV10's structures, and not those methods' own minima or saddles. RPBE has no dispersion term, so can put a state that dispersion binds, as it does a large adsorbed molecule, far too high.", "search": "Paths were searched with the potential PET-MAD (PET-MAD-S 1.6, learned from r²SCAN without spin), with D3(BJ) added. From 2 choices of reacting atoms it relaxed 105 poses with the bonds half made, tried to climb from 13 of them to saddles, and drove the bonds from 10 other starts, and found 10 paths, repeats included. 3 of the lowest paths were then tried in DFT. The record gives one that runs downhill from the gas if there is one, and otherwise the lowest, preferring those without side reactions. Each saddle has a negative curvature in DFT, and was followed down on both sides. A lower path, or another reaction altogether, may exist. Any barrier between the gas and the path's start wasn't searched for in DFT.", "clusters": "A value “on a cluster” is the slab's in HSE06-D3(BJ), plus the named method's less HSE06-D3(BJ)'s on H14Cl2Si10, which is cut from each structure around the reacting atoms, with H on its 12 cut bonds. A gas is its own cluster. Those runs are our DFT code's, all-electron and scalar-relativistic, with the functionals in x2c-TZVPPall with added diffuse functions, and with no counterpoise correction. CCSD(T) is on restricted Hartree–Fock orbitals, with a frozen core and frozen natural orbitals, in x2c-TZVPPall, and MP2 adds the step to x2c-QZVPPall with diffuse functions, without extrapolating. Whatever the cluster leaves out, such as most of a molecule's binding by dispersion, stays the hybrid's. As a test of the cut, the change from r²SCAN+rVV10 to HSE06-D3(BJ) in the barrier differs by 0.05 eV between cluster and slab, or 27% of that value.", "zero_point_terms": "They are harmonic, from the vibrations of 11 atoms at and around the reacting bonds, with all the others held. Each is for r²SCAN+rVV10's own states, and needn't suit a method whose value is between others."}, "known_errors": ["This sort of step missed our check against measurements. Against 3 measured activation energies of hydrides' and HCl's sticking on Si(001) and Ge(001), with zero-point terms added and the lowest of our mechanisms for each, r²SCAN+rVV10 was off by 0.33 eV on average (98% of their mean size), and too low in each. On the same structures the error was 0.26 eV (77%) in HSE06-D3(BJ), 0.21 eV (62%) in rev-vdW-DF2, 0.19 eV (57%) in RPBE. An apparent activation energy of sticking is only a rough measure of the saddle's energy from the gas.", "In 94 random steps of this kind, a second search with two to four times the tries found a path more than 0.1 eV lower, or one with no barrier, in 6, where barriers averaged 1.0 eV. Six slower ones hadn't ended, and neither search can find a mechanism that wasn't among its routes.", "On our structures, mostly of non-metals, VASP's single points repeated 133 of r²SCAN+rVV10's barriers to 0.008 eV on average (1% of their mean size), and 159 reaction energies to 0.012 eV (1%). A finer k-mesh moved such values by under 0.01 eV on average (under 1%), and by 0.17 eV at most.", "Energies are electronic ones, extrapolated to no smearing, with no zero-point, thermal or entropy terms and no spin–orbit coupling. They hold for this slab and coverage, and the slab's size wasn't varied for this case."], "reacting_bonds": {"site_and_mechanism": "SiHCl₂ goes to a surface Si atom and H to the other", "bonds_to_form": ["Si295–Si4", "H298–Si3"], "bonds_to_break": ["Si295–H298"]}, "outcome": "One saddle was found on the path.", "values": [{"quantity": "barrier", "definition": "The energy of the saddle less that of the adsorbed complex. The path itself starts 0.06 eV above the latter, and no barrier between those two was calculated.", "eV": {"r²SCAN+rVV10": 0.19, "CCSD(T) on a cluster": 0.44, "HSE06-D3(BJ)": 0.18, "rev-vdW-DF2": 0.21, "RPBE": 0.11, "ωB97M-V on a cluster": 0.24}, "agreement": "The slab's 3 methods with dispersion span 0.03 eV, or 16% of r²SCAN+rVV10's value.", "zero_point_term_to_add_eV": {"r²SCAN+rVV10": -0.02}}, {"quantity": "saddle's energy from the gas", "definition": "The energy of the saddle less that of the reactants apart. It's negative where the saddle lies below the gas's level.", "eV": {"r²SCAN+rVV10": -0.13, "CCSD(T) on a cluster": 0.05, "HSE06-D3(BJ)": -0.29, "rev-vdW-DF2": -0.11, "RPBE": 0.33, "ωB97M-V on a cluster": -0.17}, "agreement": "The slab's 3 methods with dispersion agree on the sign, and span 0.18 eV, or 138% of r²SCAN+rVV10's value. RPBE, without dispersion, has the opposite sign to r²SCAN+rVV10. CCSD(T) on a cluster has the opposite sign to r²SCAN+rVV10.", "zero_point_term_to_add_eV": {"r²SCAN+rVV10": -0.01}}, {"quantity": "reverse barrier", "definition": "The energy of the saddle less that of the path's end.", "eV": {"r²SCAN+rVV10": 2.25, "CCSD(T) on a cluster": 2.37, "HSE06-D3(BJ)": 2.22, "rev-vdW-DF2": 2.1, "RPBE": 2.1, "ωB97M-V on a cluster": 2.32}, "agreement": "The slab's 3 methods with dispersion span 0.15 eV, or 7% of r²SCAN+rVV10's value.", "zero_point_term_to_add_eV": {"r²SCAN+rVV10": -0.03}}, {"quantity": "largest rise", "definition": "Each method's own largest rise from one state to a later one, between the reactants and the products, among the states that it calculated. In r²SCAN+rVV10 it's from the adsorbed complex to the saddle.", "eV": {"r²SCAN+rVV10": 0.19, "CCSD(T) on a cluster": 0.44, "HSE06-D3(BJ)": 0.18, "rev-vdW-DF2": 0.21, "RPBE": 0.33, "ωB97M-V on a cluster": 0.24}, "agreement": "The slab's 3 methods with dispersion span 0.03 eV, or 16% of r²SCAN+rVV10's value.", "zero_point_term_to_add_eV": {"r²SCAN+rVV10": -0.02}}, {"quantity": "adsorption energy", "definition": "The energy of the adsorbed complex less that of the reactants apart. It's negative where the gas binds, before it reacts. Only places near the reacting sites were searched.", "eV": {"r²SCAN+rVV10": -0.32, "CCSD(T) on a cluster": -0.39, "HSE06-D3(BJ)": -0.46, "rev-vdW-DF2": -0.32, "RPBE": 0.21, "ωB97M-V on a cluster": -0.41}, "agreement": "The slab's 3 methods with dispersion agree on the sign, and span 0.14 eV, or 44% of r²SCAN+rVV10's value. RPBE, without dispersion, has the opposite sign to r²SCAN+rVV10.", "zero_point_term_to_add_eV": {"r²SCAN+rVV10": 0.0}}, {"quantity": "reaction energy", "definition": "The energy of the path's end less that of the reactants apart. It's negative where the step releases energy. The product is the minimum in which this path ends, and may not be the lowest.", "eV": {"r²SCAN+rVV10": -2.38, "CCSD(T) on a cluster": -2.32, "HSE06-D3(BJ)": -2.51, "rev-vdW-DF2": -2.21, "RPBE": -1.77, "ωB97M-V on a cluster": -2.5}, "agreement": "The slab's 3 methods with dispersion agree on the sign, and span 0.30 eV, or 13% of r²SCAN+rVV10's value. RPBE, without dispersion, has the same sign as r²SCAN+rVV10.", "zero_point_term_to_add_eV": {"r²SCAN+rVV10": 0.02}}], "rate_constants": {"about": "log₁₀ of rates in s⁻¹ over one saddle at one site, by harmonic transition-state theory. Each takes its method's energies, and r²SCAN+rVV10's quantum vibrations of the atoms that the zero-point terms cover, with those under 50 cm⁻¹ raised to that. The spread is that of the methods with dispersion. It isn't the whole error, since tunnelling, other paths, anharmonic motion and the other atoms' entropy are left out. None is given where a barrier is too low for the theory, or from a molecule that the method binds by under 3kT. They haven't been checked against measurements, and aren't rates of growth or etching.", "tables": [{"of": "From the gas over the saddle. It's for a free site and an ideal gas at 1 Torr, and holds while adsorbed molecules mostly desorb again. None is given where they would mostly fill the site.", "rates": [{"celsius": 400, "log10_per_second": {"r²SCAN+rVV10": 1.6, "CCSD(T) on a cluster": 0.2, "HSE06-D3(BJ)": 2.8, "rev-vdW-DF2": 1.5, "RPBE": -1.8, "ωB97M-V on a cluster": 1.9}, "spread_in_decades": 2.6}, {"celsius": 600, "log10_per_second": {"r²SCAN+rVV10": 1.6, "CCSD(T) on a cluster": 0.5, "HSE06-D3(BJ)": 2.5, "rev-vdW-DF2": 1.5, "RPBE": -1.1, "ωB97M-V on a cluster": 1.8}, "spread_in_decades": 2.0}, {"celsius": 800, "log10_per_second": {"r²SCAN+rVV10": 1.6, "CCSD(T) on a cluster": 0.7, "HSE06-D3(BJ)": 2.3, "rev-vdW-DF2": 1.5, "RPBE": -0.6, "ωB97M-V on a cluster": 1.8}, "spread_in_decades": 1.6}, {"celsius": 1000, "log10_per_second": {"r²SCAN+rVV10": 1.6, "CCSD(T) on a cluster": 0.9, "HSE06-D3(BJ)": 2.2, "rev-vdW-DF2": 1.5, "RPBE": -0.2, "ωB97M-V on a cluster": 1.8}, "spread_in_decades": 1.3}]}, {"of": "From the adsorbed complex over the saddle. The molecule can desorb instead, so this doesn't rank gases by how readily they react.", "rates": [{"celsius": 400, "log10_per_second": {"r²SCAN+rVV10": 10.0, "CCSD(T) on a cluster": 8.2, "HSE06-D3(BJ)": 10.1, "rev-vdW-DF2": 9.9, "RPBE": null, "ωB97M-V on a cluster": 9.7}, "spread_in_decades": 1.9}, {"celsius": 600, "log10_per_second": {"r²SCAN+rVV10": 10.3, "CCSD(T) on a cluster": 8.9, "HSE06-D3(BJ)": 10.4, "rev-vdW-DF2": 10.2, "RPBE": null, "ωB97M-V on a cluster": 10.0}, "spread_in_decades": 1.5}, {"celsius": 800, "log10_per_second": {"r²SCAN+rVV10": 10.5, "CCSD(T) on a cluster": 9.3, "HSE06-D3(BJ)": 10.6, "rev-vdW-DF2": 10.4, "RPBE": null, "ωB97M-V on a cluster": 10.3}, "spread_in_decades": 1.3}, {"celsius": 1000, "log10_per_second": {"r²SCAN+rVV10": null, "CCSD(T) on a cluster": 9.6, "HSE06-D3(BJ)": 10.7, "rev-vdW-DF2": null, "RPBE": null, "ωB97M-V on a cluster": 10.4}}]}, {"of": "Backwards from the path's end over the saddle.", "rates": [{"celsius": 400, "log10_per_second": {"r²SCAN+rVV10": -3.8, "CCSD(T) on a cluster": -4.7, "HSE06-D3(BJ)": -3.6, "rev-vdW-DF2": -2.7, "RPBE": -2.6, "ωB97M-V on a cluster": -4.4}, "spread_in_decades": 2.0}, {"celsius": 600, "log10_per_second": {"r²SCAN+rVV10": 0.1, "CCSD(T) on a cluster": -0.7, "HSE06-D3(BJ)": 0.2, "rev-vdW-DF2": 0.9, "RPBE": 0.9, "ωB97M-V on a cluster": -0.4}, "spread_in_decades": 1.6}, {"celsius": 800, "log10_per_second": {"r²SCAN+rVV10": 2.5, "CCSD(T) on a cluster": 1.9, "HSE06-D3(BJ)": 2.6, "rev-vdW-DF2": 3.2, "RPBE": 3.2, "ωB97M-V on a cluster": 2.1}, "spread_in_decades": 1.3}, {"celsius": 1000, "log10_per_second": {"r²SCAN+rVV10": 4.1, "CCSD(T) on a cluster": 3.6, "HSE06-D3(BJ)": 4.2, "rev-vdW-DF2": 4.7, "RPBE": 4.7, "ωB97M-V on a cluster": 3.8}, "spread_in_decades": 1.1}]}]}, "states": {"about": "All of these are r²SCAN+rVV10's, unless a key names another method. An atom's number is its place in the cell, and a bonded neighbour is any atom within about 1.3 times the sum of the covalent radii, which at a saddle can be a mere contact. Energies count from the surface before the step, with any arriving gas far away. An imaginary wavenumber is from DFT's curvature along a direction that the optimiser's model gave, so its size is a lower limit. Stiff vibrations are the harmonic ones above 1300 cm⁻¹, of the atoms around the reacting bonds alone. Bader's charges are left out where their basins were doubtful, and on a slab with covalent bonds between like atoms, where their signs can mislead. Löwdin's are on another scale, and are too positive by the electrons that their orbitals miss, as their mean shows. Atoms' moments are Hirshfeld's. A slab's gap and edges are those of the whole thin slab at its k-points, surface states and underside included, so they aren't the material's own. Those points omit Γ, so they can overstate even the slab's gap, and serve only to compare states. Where a molecule has no bound empty level, its LUMO is a state of its box. The dipole is the whole cell's, and is positive where its positive end is on top.", "in_order": [{"state": "the surface before the step", "is": "a minimum", "bonded_neighbours_Å": {"Si3": "Si4 2.25, Si27 2.40, Si31 2.41", "Si4": "Si3 2.25, Si32 2.42, Si28 2.43"}, "loewdin_charges_e": {"Si3": 0.1, "Si4": -0.06, "mean of all atoms": 0.04}, "moments_muB": {"cell": 0.0, "Si4": -0.17, "Si3": 0.15}, "gap_eV": {"r²SCAN+rVV10": 0.88, "HSE06-D3(BJ)": 1.2}, "band_edges_from_the_vacuum_eV": {"r²SCAN+rVV10": {"highest_filled": -4.82, "lowest_empty": -3.94}, "HSE06-D3(BJ)": {"highest_filled": -4.94, "lowest_empty": -3.75}}, "dipole_e_Å": 0.43}, {"state": "the arriving gas", "is": "a molecule of SiH₂Cl₂", "lengths_Å": {"Si295–H298": 1.47}, "stiff_vibrations_per_cm": [2268, 2280], "bonded_neighbours_Å": {"Si295": "H298 1.47, H299 1.47, Cl296 2.04, Cl297 2.04", "H298": "Si295 1.47"}, "loewdin_charges_e": {"Si295": 0.97, "H298": -0.08, "mean of all atoms": 0.07}, "homo_lumo_gap_eV": {"r²SCAN+rVV10": 7.38, "HSE06-D3(BJ)": 8.03}}, {"state": "the adsorbed complex", "is": "a minimum off the path, the lowest that was found with the gas whole, which may lie at another site", "energy_eV": -0.32, "lengths_Å": {"Si295–H298": 1.48, "Si295–Si3": 3.78, "H298–Si3": 3.05}, "stiff_vibrations_per_cm": [2244, 2274], "bonded_neighbours_Å": {"Si3": "Si4 2.25, Si27 2.40, Si31 2.41", "Si295": "H299 1.47, H298 1.48, Cl296 2.04, Cl297 2.05", "H298": "Si295 1.48"}, "loewdin_charges_e": {"Si3": 0.09, "Si295": 0.93, "H298": -0.1, "mean of all atoms": 0.04}, "moments_muB": {"cell": 0.0, "Si4": -0.16, "Si3": 0.12}, "gap_eV": {"r²SCAN+rVV10": 0.87, "HSE06-D3(BJ)": 1.19}, "dipole_e_Å": 0.36}, {"state": "the path's start", "is": "a minimum", "energy_eV": -0.26, "lengths_Å": {"Si295–Si4": 3.92, "H298–Si3": 2.91, "Si295–H298": 1.48}}, {"state": "the saddle", "is": "a saddle", "energy_eV": -0.13, "lengths_Å": {"Si295–Si4": 3.03, "H298–Si3": 1.72, "Si295–H298": 1.58}, "angles_deg": {"H298–Si295–Si4": 78, "Si295–H298–Si3": 118}, "imaginary_wavenumber_per_cm": 94, "stiff_vibrations_per_cm": [1625, 2306], "bonded_neighbours_Å": {"Si3": "H298 1.72, Si4 2.36, Si27 2.42, Si31 2.46, Si295 2.83", "Si4": "Si3 2.36, Si28 2.47, Si32 2.47", "Si295": "H299 1.46, H298 1.58, Cl297 2.04, Cl296 2.08, Si3 2.83", "H298": "Si295 1.58, Si3 1.72"}, "loewdin_charges_e": {"Si3": 0.24, "Si4": -0.2, "Si295": 0.96, "H298": -0.07, "mean of all atoms": 0.04}, "gap_eV": {"r²SCAN+rVV10": 1.05, "HSE06-D3(BJ)": 1.44}, "dipole_e_Å": 0.39}, {"state": "the path's end", "is": "a minimum", "energy_eV": -2.38, "lengths_Å": {"Si295–Si4": 2.32, "H298–Si3": 1.49, "Si295–H298": 3.58}, "stiff_vibrations_per_cm": [2160, 2220], "bonded_neighbours_Å": {"Si3": "H298 1.49, Si4 2.42, Si27 2.44, Si31 2.45", "Si4": "Si295 2.32, Si3 2.42, Si28 2.44, Si32 2.45", "Si295": "H299 1.48, Cl297 2.06, Cl296 2.06, Si4 2.32", "H298": "Si3 1.49"}, "loewdin_charges_e": {"Si3": 0.17, "Si4": -0.01, "Si295": 0.81, "H298": -0.04, "mean of all atoms": 0.04}, "gap_eV": {"r²SCAN+rVV10": 1.42, "HSE06-D3(BJ)": 1.85}, "dipole_e_Å": 0.21}]}, "structures": {"about": "Positions in Å of the reacting groups and the atoms that hold them, with the vacuum along +z. The slab is periodic in its plane, so two bonded atoms may be printed a cell apart. The minima and saddles are r²SCAN+rVV10's.", "the path's start": "Si3 8.63 15.08 14.46; Si4 10.85 15.08 14.89; Si27 7.73 13.05 13.57; Si28 11.48 13.12 13.58; Si31 7.79 17.26 13.80; Si32 11.42 17.19 13.82; Si295 8.89 13.77 18.02; Cl296 8.01 13.21 19.78; Cl297 9.50 12.09 17.03; H298 7.87 14.46 17.20; H299 10.06 14.61 18.31", "the saddle": "Si3 8.62 15.08 14.55; Si4 10.93 15.06 15.06; Si27 7.74 13.06 13.54; Si28 11.47 13.16 13.59; Si31 7.80 17.26 13.78; Si32 11.41 17.14 13.83; Si295 8.96 14.66 17.34; Cl296 7.36 14.60 18.65; Cl297 9.55 12.72 17.19; H298 8.00 15.11 16.16; H299 9.86 15.67 17.91", "the path's end": "Si3 8.39 15.07 14.89; Si4 10.81 15.07 14.86; Si27 7.75 13.13 13.56; Si28 11.47 13.12 13.55; Si31 7.80 17.19 13.81; Si32 11.42 17.20 13.80; Si295 11.42 15.03 17.10; Cl296 10.50 16.60 18.07; Cl297 10.77 13.26 17.92; H298 7.93 15.06 16.31; H299 12.87 15.14 17.39"}, "run_times": ["relaxations with the learned potential PET-MAD and D3(BJ) (294 atoms): 118 s on 8 vCPUs (AMD EPYC).", "search for the step's paths with the learned potential PET-MAD and D3(BJ) (299 atoms): 2,498 s on 16 vCPUs (Intel Xeon).", "r²SCAN+rVV10 relaxation in our DFT code, with the learned potential PET-MAD choosing the steps, 2 runs (294 atoms): 269 to 289 s each on 16 vCPUs (AMD EPYC).", "a run of our DFT code that needed more memory, 2 runs (294 atoms): 189 to 265 s each on 16 vCPUs (AMD EPYC).", "r²SCAN+rVV10 single point in our DFT code, with a search for lower electronic states, 8 runs (294 to 299 atoms): 222 to 1,136 s each on 32 vCPUs (AMD EPYC).", "r²SCAN+rVV10 relaxation of a molecule in our DFT code, with the learned potential PET-MAD choosing the steps (5 atoms): 17 s on 8 vCPUs (AMD EPYC).", "r²SCAN+rVV10 single point of a molecule in our DFT code, with a search for lower electronic states (5 atoms): 21 s on 8 vCPUs (AMD EPYC).", "r²SCAN+rVV10 search for saddles and their ends in our DFT code, with the learned potential PET-MAD choosing the steps (299 atoms): 3,277 s on 32 vCPUs (AMD EPYC).", "r²SCAN+rVV10 relaxation in our DFT code, with the learned potential PET-MAD choosing the steps, 3 runs (299 atoms): 727 to 993 s each on 32 vCPUs (AMD EPYC).", "rev-vdW-DF2 single point of a molecule in our DFT code, with a search for lower electronic states (5 atoms): 11 s on 8 vCPUs (AMD EPYC).", "RPBE single point of a molecule in our DFT code, with a search for lower electronic states (5 atoms): 7 s on 8 vCPUs (AMD EPYC).", "HSE06-D3(BJ) single point of a molecule in our DFT code, with a search for lower electronic states (5 atoms): 16 s on 8 vCPUs (AMD EPYC).", "rev-vdW-DF2 single point in our DFT code, with a search for lower electronic states (294 atoms): 300 s on 32 vCPUs (AMD EPYC).", "RPBE single point in our DFT code, with a search for lower electronic states (294 atoms): 329 s on 32 vCPUs (AMD EPYC).", "HSE06-D3(BJ) single point in our DFT code, with a search for lower electronic states (294 atoms): 73 s on one H200.", "rev-vdW-DF2 single points on 3 structures in our DFT code, with a search for lower electronic states (299 atoms): 924 s on 32 vCPUs (Intel Xeon).", "RPBE single points on 3 structures in our DFT code, with a search for lower electronic states (299 atoms): 637 s on 32 vCPUs (AMD EPYC).", "HSE06-D3(BJ) single points on 3 structures in our DFT code, with a search for lower electronic states (299 atoms): 168 s on one H200.", "r²SCAN+rVV10 force constants by finite differences in our DFT code (299 atoms): 18,560 s on 32 vCPUs (AMD EPYC).", "r²SCAN+rVV10 force constants by finite differences in our DFT code, 3 runs (294 to 299 atoms): 1,697 to 3,998 s each on 16 vCPUs (AMD EPYC, Intel Xeon).", "r²SCAN+rVV10 force constants by finite differences in our DFT code (5 atoms): 58 s on 8 vCPUs (AMD EPYC).", "single points of a molecule or a capped cluster in HSE06-D3(BJ), ωB97M-V, r²SCAN+rVV10, in a triple-zeta basis, in our DFT code, 5 runs (5 to 26 atoms): 3 to 58 s each on 8 vCPUs (AMD EPYC).", "CCSD(T) of a molecule or a capped cluster in a triple-zeta basis, with MP2 in a quadruple-zeta one, in our DFT code, 4 runs (21 to 26 atoms): 79 to 553 s each on 32 vCPUs (AMD EPYC, Intel Xeon).", "CCSD(T) of a molecule or a capped cluster in a triple-zeta basis, with MP2 in a quadruple-zeta one, in our DFT code (5 atoms): 5 s on 8 vCPUs (AMD EPYC)."]}